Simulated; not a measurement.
{"formula": "LiCo(SO4)(OH)", "space_group": "P2_1/c", "property": "band gap", "method": {"name": "HSE06, without phonons or spin–orbit coupling", "program": "dft", "known_error": "In our tests on 44 magnetic insulators of 3d metals, HSE06 missed the measured gap, mostly an edge of absorption, by 0.7 eV on average, and was usually too wide."}, "notes": ["HSE06's band edges were sought on its k-mesh, at points where the ground state's bands lie at or near their edges, and where its own levels pointed to a narrower gap. So a place that symmetry doesn't fix is usually taken from those bands, and is only rough.", "Excitations within a partly filled d shell can absorb light far below this gap.", "Coordinates of k are in the reciprocal axes of the conventional cell.", "The remaining notes are on the crystal's structure and ground state.", "r²SCAN+U can choose the wrong magnetic order, or give one to a crystal that really has none."], "structure": {"cell": {"a": 9.639, "b": 5.414, "c": 7.329, "beta": 110.01}, "sites": [["Li", "4e", 0.0814, 0.0649, 0.3184], ["Co", "4e", 0.4448, 0.2355, 0.377], ["H", "4e", 0.3328, 0.4984, 0.0974], ["S", "4e", 0.2102, 0.5608, 0.5128], ["O", "4e", 0.0942, 0.0815, 0.866], ["O", "4e", 0.1617, 0.6828, 0.0168], ["O", "4e", 0.2404, 0.0551, 0.206], ["O", "4e", 0.349, 0.556, 0.4639], ["O", "4e", 0.4323, 0.0681, 0.6305]], "relaxed_in": "r²SCAN+U (U = 2.3 eV on Co)", "starting_structure": "a measured one from the Crystallography Open Database"}, "values": {"band_gap_eV": 4.79, "gap_type": "indirect, but nearly direct", "valence_top_at": "near k = (0.33, 0.34, −0.19)", "conduction_bottom_at": "zone-boundary point k = (0.5, 0.5, 0)", "least_direct_gap_eV": 4.8, "least_direct_gap_at": "zone-boundary point k = (0.5, 0.5, 0)", "sizes_of_the_largest_moments_within_atomic_spheres_μB": {"Co": 2.62}}, "ground_state": {"method": "r²SCAN+U", "program": "dft", "energy_above_hull_meV_per_atom": 0, "band_gap_eV": 3.58, "magnetic_order": "antiferromagnetic"}, "notes_on_the_results": {"notes": ["At their nearest, the two edges' k-points lie 0.30 Å⁻¹ apart."]}, "run_times": {"this_property": ["HSE06 single point with band energies (36 atoms, 18 k-points, bands at 9 k-points, spin-polarised): 4.7 min on 16 vCPUs (AMD EPYC)."]}}